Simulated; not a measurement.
{"formula": "LiTlCdTe2", "space_group": "C2/m", "property": "Bader charges", "method": {"name": "r²SCAN+rVV10, with Bader's analysis of the density", "program": "our DFT code", "known_error": "In our tests on over 100 crystals, our DFT code's and VASP's mean charges of an element differed by 0.01 e in the median, and by about 0.3 e at most, in perchlorates, where our DFT code's match a calculation with all the electrons."}, "notes": ["Sites are numbered by element in the order of the structure's list, and are given only where an element's atoms differ by 0.05 e or more.", "A Bader charge is not an oxidation state: in a salt it's usually smaller, and in an alloy it also counts how the atoms share the space.", "Our own script averages the atoms' charges, and gives any maximum of the density on a bond between two like atoms of a non-metal or metalloid to those atoms.", "The values leave out spin–orbit coupling.", "The remaining notes are on the crystal's structure and ground state.", "The gap in r²SCAN+rVV10 is typically 20 to 30% too narrow, by our tests.", "With spin–orbit coupling a gap in r²SCAN+rVV10 is usually too narrow, so it needn't be nearer the real one than the gap without."], "structure": {"cell": {"a": 14.473, "b": 4.689, "c": 11.364, "beta": 127.36}, "sites": [["Li", "4i", 0.1362, 0, 0.4262], ["Tl", "4i", 0.3246, 0, 0.8663], ["Cd", "4i", 0.4485, 0, 0.3009], ["Te", "4i", 0.0801, 0, 0.858], ["Te", "4i", 0.3206, 0, 0.4149]], "relaxed_in": "r²SCAN+rVV10", "starting_structure": "a calculated one from the Alexandria database"}, "values": {"mean_charges_e": {"Li": 0.88, "Tl": 0.51, "Cd": 0.54, "Te": -0.96}, "charges_of_unlike_sites_e": {"Te1": -0.84, "Te2": -1.08}, "mean_basin_volumes_Å3": {"Li": 4.0, "Tl": 33.8, "Cd": 23.4, "Te": 46.0}}, "ground_state": {"method": "r²SCAN+rVV10", "program": "our DFT code", "energy_above_hull_meV_per_atom": 26, "magnetic_order": "none"}, "run_times": {"this_property": ["Our DFT code, r²SCAN+rVV10 single point with Bader charges (10 atoms, 144 k-points): 5 s on 16 vCPUs (AMD EPYC)."]}}